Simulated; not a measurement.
{"formula": "Cd2OS", "space_group": "I-42d", "property": "large polarons", "method": {"name": "r²SCAN, by Fröhlich's model and Feynman's solution of it, from the band masses, the Born charges and the vibrations at Γ", "program": "dft", "known_error": "In our tests on six simple semiconductors and halides, the electrons' coupling lay within 20% of the value that follows from measurements in five (listed by Devreese, arXiv:cond-mat/0004497) and was half of it in CuCl (whose measured phonon we took from memory), and holes, edges of d or f bands and compounds of Pb, Bi or Po weren't tested."}, "notes": ["Masses are in electron masses, at the polar phonons' energy from each band edge, and α is the Fröhlich coupling. The model leaves out short-range forces, which can trap a carrier whatever its α.", "The remaining notes are on the crystal's structure and ground state.", "The gap of an oxide of Zn, Cd, In or tetravalent Sn in r²SCAN is often half the real one."], "caution": "Some of these results are doubtful; see the notes after them.", "structure": {"cell": {"a": 5.477, "c": 10.806}, "sites": [["Cd", "8d", 0.1973, 0.25, 0.125], ["O", "4a", 0, 0, 0], ["S", "4b", 0, 0, 0.5]], "relaxed_in": "r²SCAN", "starting_structure": "a calculated one from the Alexandria database"}, "values": {"electron_frohlich_coupling": 0.424, "electron_polaron_binding_meV": 19, "electron_polaron_mass_m_e": 0.13, "hole_frohlich_coupling": 1.2, "hole_polaron_binding_meV": 55, "hole_polaron_mass_m_e": 1.2, "mean_longitudinal_polar_phonon_meV": 45}, "ground_state": {"method": "r²SCAN", "program": "dft", "energy_above_hull_meV_per_atom": 72, "magnetic_order": "none"}, "notes_on_the_results": {"notes": ["ε∞ is 6.09 and ε₀ is 10.9, and 1/ε∞ − 1/ε₀, as a mean over directions, is 0.0726. The longitudinal polar modes that screen most lie between 34 and 55 meV.", "Electrons, at Γ: the conductivity mass is 0.12, and α uses ⟨√m⟩² = 0.11. Summed over the polar modes, α is 0.42, and with a mean phonon of 45 meV the length √(ħ/2mω) is 27.5 Å. The polaron is bound by 19.3 meV, and its mass is 0.13.", "Holes, at Γ: the conductivity mass is 0.86, and α uses ⟨√m⟩² = 0.88. Summed over the polar modes, α is 1.20, and with a mean phonon of 45 meV the length √(ħ/2mω) is 9.8 Å. The polaron is bound by 55.0 meV, and its mass is 1.2. With the band's anisotropy, the coupling adds to the polaron's mass, to first order, as α = 1.69 would in a round band. By direction and band, the masses run from about 0.11 to 1.8 or more, so one mass stands for them only roughly. The band is no ellipsoid, and by a rough estimate its warping could change the polaron's mass by a tenth to a fifth.", "Each band within 0.12 eV of an edge is calculated out to 0.4 Å⁻¹ from it, and interpolated smoothly between the calculated directions. The conductivity mass is from the carriers' mean squared speed in those bands, by Boltzmann's weights. Their kT is set to two fifths of the phonons' energy, so that a parabolic band's current would be carried at that energy.", "For the coupling and the range of masses, a band is taken as a parabola in each direction, which understates α and the polaron's mass where it flattens further out. Where it doesn't reach the phonons' energy, the parabola is fitted where it comes nearest to that, and is rough. In the coupling, a split-off band counts by its Boltzmann factor at 300 K, or is left out if it's over 0.04 eV away and flat in some direction. A polaron's mass is the conductivity mass times the factor that Feynman's whole solution gives for the ellipsoid that best fits its band.", "With so narrow a calculated gap, ε∞ and a light band's mass can be far off, and the polarons' values with them."]}, "run_times": {"this_property": ["r²SCAN DFPT Γ-point phonons, permittivity and Born charges with their ground state (8 atoms, 245 k-points, further k-points of its own for the field's response): 54 s on 16 vCPUs (AMD EPYC).", "r²SCAN single point with band energies (8 atoms, 147 k-points, bands at 49 k-points): 20 s on 4 vCPUs (AMD EPYC).", "Together these used 16 vCPU-minutes."]}}